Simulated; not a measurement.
{"formula": "Mg3ZnSe4", "space_group": "P-43m", "property": "shifts of the vibrations at Γ with pressure", "method": {"name": "harmonic modes at Γ, from force constants by displacements in r²SCAN+rVV10, in cells with 2% less and more volume, with the shape and atoms relaxed", "program": "The DFT code, with our own scripts for the modes and their slopes", "known_error": "In our tests on 14 insulators without moments, half of 62 measured slopes, all under 10 cm⁻¹ per GPa, were met within 0.4, and nine in ten within 1.1."}, "notes": ["A Grüneisen parameter is −d ln ν/d ln V, and a slope is that times the frequency over the bulk modulus, both at zero pressure and 0 K.", "In our tests, two codes' Grüneisen parameters differed by up to 0.15 for lines above 170 cm⁻¹, and mostly by up to 0.4 for those from 90 to 150, and none under 90 was compared. For a line near 90 cm⁻¹ that pressure softens fast, they were −5.9 and −4.4.", "Polar modes are taken at their transverse frequencies.", "The remaining notes are on the crystal's structure and ground state.", "The gap in r²SCAN+rVV10 is typically 20 to 30% too narrow, by our tests."], "values": {"highest_mode_slope_cm-1_per_GPa": 6.6, "highest_mode_gruneisen_parameter": 1.15, "least_gruneisen_parameter_of_modes_from_50_cm-1": -1.7, "modes": [{"frequency_cm-1": 77, "symmetry": "T2", "allowed_in": "Raman and infrared", "gruneisen_parameter": -1.6, "slope_cm-1_per_GPa": -2.3, "kinetic_energy_and_motion": "Se 55%, Zn 31%"}, {"frequency_cm-1": 81, "symmetry": "T1", "allowed_in": "neither Raman nor infrared", "gruneisen_parameter": -1.7, "slope_cm-1_per_GPa": -2.6, "kinetic_energy_and_motion": "Se 75%, Mg 25%"}, {"frequency_cm-1": 177, "symmetry": "E", "allowed_in": "Raman", "gruneisen_parameter": 1.13, "slope_cm-1_per_GPa": 3.7, "kinetic_energy_and_motion": "Se 100%"}, {"frequency_cm-1": 181, "symmetry": "A1", "allowed_in": "Raman", "gruneisen_parameter": 1.27, "slope_cm-1_per_GPa": 4.2, "kinetic_energy_and_motion": "Se 100%"}, {"frequency_cm-1": 192, "symmetry": "T2", "allowed_in": "Raman and infrared", "gruneisen_parameter": 1.91, "slope_cm-1_per_GPa": 6.8, "kinetic_energy_and_motion": "Zn 52%, Se 48%; stretches Zn–Se"}, {"frequency_cm-1": 278, "symmetry": "T1", "allowed_in": "neither Raman nor infrared", "gruneisen_parameter": 1.91, "slope_cm-1_per_GPa": 9.8, "kinetic_energy_and_motion": "Mg 75%, Se 25%; stretches Mg–Se"}, {"frequency_cm-1": 279, "symmetry": "T2", "allowed_in": "Raman and infrared", "gruneisen_parameter": 1.6, "slope_cm-1_per_GPa": 8.2, "kinetic_energy_and_motion": "Mg 76%, Se 24%; stretches Mg–Se"}, {"frequency_cm-1": 313, "symmetry": "T2", "allowed_in": "Raman and infrared", "gruneisen_parameter": 1.15, "slope_cm-1_per_GPa": 6.6, "kinetic_energy_and_motion": "Mg 95%; stretches Mg–Se"}], "bulk_modulus_GPa": 54}, "structure": {"cell": {"a": 5.857}, "sites": [["Mg", "3c", 0, 0.5, 0.5], ["Zn", "1a", 0, 0, 0], ["Se", "4e", 0.2434, 0.2434, 0.2434]], "relaxed_in": "r²SCAN+rVV10", "starting_structure": "a calculated one from the Alexandria database"}, "ground_state": {"method": "r²SCAN+rVV10", "program": "dft", "energy_above_hull_meV_per_atom": 31, "magnetic_order": "none"}, "notes_on_the_results": {"notes": ["A separate calculation of its harmonic spectrum, by frozen waves, found no imaginary mode at its own wavevectors."]}, "run_times": {"this_property": ["r²SCAN+rVV10 relaxation in a fixed cell, 3 runs (8 atoms, 256 k-points): from 15 s (1 step) to 17 s (2 steps) on 4 vCPUs (AMD EPYC), summing to 49 s.", "r²SCAN+rVV10 finite-difference Γ-point phonons with their ground state, 2 runs (8 atoms, 5×5×5 k-mesh): 28 to 31 s each on 16 vCPUs (AMD EPYC).", "r²SCAN+rVV10 finite-difference Γ-point phonons with their ground state (8 atoms, 5×5×5 k-mesh): 3.2 min on 4 vCPUs (Intel Xeon Platinum 8259CL).", "Together these used 32 vCPU-minutes."]}}